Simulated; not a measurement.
{"formula": "EuTl3", "space_group": "P6_3/mmc", "property": "plasma frequency and Fermi velocity", "method": {"name": "r²SCAN", "program": "The DFT code and BoltzTraP2 26.3.1", "known_error": "In our tests on 28 metals, its plasma frequencies missed the measured ones by 13% in the median and were mostly too high, most of all in the magnets Fe and FeSn, at 1.7 and 2.6 times the measured."}, "notes": ["BoltzTraP2 interpolated the bands from 1428 irreducible k-points. The sums over the Fermi surface are at 300 K, without spin–orbit coupling. The plasma frequency is Drude's, unscreened. All electrons are taken to have one mean free path λ, which isn't calculated. Correlations that make electrons heavier are left out.", "These are the figures of the magnetic order that is given, and can change much with that order.", "The remaining notes are on the crystal's structure and ground state.", "A real form can lie above another if it is made at high pressure or temperature. DFT can also misrank two forms, as r²SCAN puts rutile above anatase, and hcp Co above bcc.", "r²SCAN puts Eu's filled 4f levels too high, which narrows the gap of a compound of divalent Eu or closes it, and its volume can be 5% too small.", "r²SCAN can choose the wrong magnetic order in a metal."], "caution": "The crystal's structure or ground state is in some doubt; see the notes after the results.", "structure": {"cell": {"a": 7.062, "c": 5.314}, "sites": [["Eu", "2c", "1/3", "2/3", 0.25], ["Tl", "6h", 0.838, 0.676, 0.25]], "relaxed_in": "r²SCAN", "starting_structure": "a calculated one from the Materials Project"}, "values": {"plasma_frequency_eV": 4.2, "rms_fermi_velocity_1e5_m_per_s": 5.44, "resistivity_times_mean_free_path_1e-16_ohm_m2": 16.6, "lowest_plasma_frequency_eV": 3.99, "highest_plasma_frequency_eV": 4.58, "resistivity_times_mean_free_path_along_best_axis_1e-16_ohm_m2": 13.2, "resistivity_times_mean_free_path_along_worst_axis_1e-16_ohm_m2": 19.1}, "ground_state": {"method": "r²SCAN", "program": "dft", "energy_above_hull_meV_per_atom": 8, "magnetic_order": "antiferromagnetic"}, "notes_on_the_results": {"notes": ["The plasma frequency is 3.99 eV in the ab plane and 4.58 along c, with a root mean square of 4.20. On their own k-mesh, these sums have 0.65 states per eV and atom at the Fermi level.", "The resistivity times λ is 19.1 × 10⁻¹⁶ Ω m² in the ab plane and 13.2 along c, with a harmonic mean of 16.6.", "The remaining notes are on the crystal's structure and ground state.", "The crystal lies 8 meV per atom above another structure of this formula, one from the Materials Project in space group Pm-3m.", "In its magnetic order, a distortion strains the crystal by up to 0.2% and shifts atoms by up to 0.01 Å, which is averaged out in the structure that is given."]}, "run_times": {"this_property": ["r²SCAN single point with band energies, 11 runs (16 atoms, 216 k-points, spin-polarised): from 37 s (bands at 40 k-points) to 2.5 min (bands at 476 k-points) on 16 vCPUs (AMD EPYC), summing to 17 min.", "BoltzTraP2, band interpolation and Boltzmann transport, 5 runs (16 atoms, 34 bands): from 10 s (40 irreducible k-points) to 28 s (1,428 irreducible k-points) on 4 vCPUs (AMD EPYC), summing to 82 s.", "Together these used 4.7 vCPU-hours."]}}